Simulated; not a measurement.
{"formula": "PbMgBr4", "space_group": "P2/m", "property": "band gap", "method": {"name": "HSE06, without phonons or spin–orbit coupling, but for the values that name the coupling", "program": "dft", "known_error": "In our tests on ten halides of Tl or Pb, HSE06 without spin–orbit coupling missed the measured gap by 0.3 eV on average, either way."}, "notes": ["HSE06's band edges were sought on its k-mesh, at points where the ground state's bands lie at or near their edges, and where its own levels pointed to a narrower gap. So a place that symmetry doesn't fix is usually taken from those bands, and is only rough.", "The change that spin–orbit coupling makes to the gap is from HSE06 made self-consistent with it.", "In our tests on five halides of Tl or Pb, HSE06's gap with the coupling was 0.4 to 1.0 eV narrower than the measured one.", "Coordinates of k are in the reciprocal axes of the conventional cell."], "structure": {"cell": {"a": 6.259, "b": 4.022, "c": 7.349, "beta": 92.25}, "sites": [["Pb", "1a", 0, 0, 0], ["Mg", "1f", 0, 0.5, 0.5], ["Br", "2m", 0.2384, 0, 0.364], ["Br", "2n", 0.2627, 0.5, 0.8004]], "relaxed_in": "r²SCAN+rVV10", "starting_structure": "a calculated one from the Alexandria database"}, "values": {"band_gap_eV": 3.75, "gap_type": "indirect", "valence_top_at": "zone-boundary point k = (0, 0, 0.5)", "conduction_bottom_at": "zone-boundary point k = (0.5, 0, 0)", "least_direct_gap_eV": 4.39, "least_direct_gap_at": "near k = (0.27, 0, 0)", "band_gap_with_spin_orbit_eV": 3.27, "least_direct_gap_with_spin_orbit_eV": 3.68}, "ground_state": {"method": "r²SCAN+rVV10", "program": "dft", "energy_above_hull_meV_per_atom": 48, "band_gap_eV": 3.28, "band_gap_with_spin_orbit_eV": 2.81, "magnetic_order": "none"}, "run_times": {"this_property": ["HSE06 single point with band energies, 2 runs (6 atoms): 6 s (24 k-points, bands at 2 k-points) and 12 s (45 k-points, bands at 12 k-points) on 16 vCPUs (Intel Xeon).", "HSE06+SOC single point with band energies (6 atoms, 24 k-points, bands at 2 k-points): 29 s on 16 vCPUs (Intel Xeon).", "Together these used 13 vCPU-minutes."]}}